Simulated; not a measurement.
{"formula": "Ta2NiZn3", "space_group": "P6_3/mmc", "property": "orbital make-up of the electronic states", "method": {"name": "r²SCAN, with Löwdin's projections of the states", "program": "our DFT code", "known_error": "In our tests on 61 crystals, our DFT code and VASP agreed within 0.05 eV on a centre and 1 point on a share nine times in ten, but another choice of orbitals often changes a share by 10 to 60% of itself, and typically moves a centre by 0.1 eV, or by 0.3 for an early metal's d and 0.7 for a metal's p."}, "notes": ["Our DFT code projects the states on free atoms' orbitals, made orthogonal by Löwdin's method, and our own script averages over energy, so counts and shares are approximate.", "A shell's centre is the mean energy of the middle 80% of its filled states, over all its element's atoms, and its marks are the means around their 10% and 90% points. Its count includes its share of the bonds, so a formally empty shell has one too.", "In our tests against measurement (in arXiv:1505.05245 and arXiv:2007.11150), r²SCAN put the d states of Zn and Cd 1.6 to 3.2 eV too high.", "Energies are from the Fermi level, and states are counted down to −12 eV, or −17 for Ta 5d and Zn 3d. A shell may have gaps between its marks, so its centre is a mean and needn't be a level. Weight in a distant band can pull a mark far out, and the centre too.", "Densities of states are of both spins, and are converged to about 5%, except beside narrow peaks and in dips. Those at the Fermi level are averaged over about 0.1 eV, so beside a steep edge they take in its tail.", "The rest of the states lies in shells that aren't named, such as most elements' outer s, or in no orbital, as between the atoms. Most metals' empty p shells aren't projected on, so their neighbours' counts and shares take in part of that weight.", "These states are calculated without spin–orbit coupling, which would split Ta 5d."], "caution": "The crystal's structure or ground state is in some doubt; see the notes after the results.", "structure": {"cell": {"a": 4.944, "c": 7.964}, "sites": [["Ta", "4f", "1/3", "2/3", 0.0628], ["Ni", "2a", 0, 0, 0], ["Zn", "6h", 0.8316, 0.6632, 0.25]], "relaxed_in": "r²SCAN", "starting_structure": "a calculated one from the Alexandria database"}, "values": {"filled_shells": {"Ta 5d": {"electrons_per_atom": 4.4, "centre_eV": -1.89, "lower_mark_eV": -5.6, "upper_mark_eV": -0.4}, "Ni 3d": {"electrons_per_atom": 8.9, "centre_eV": -2.14, "lower_mark_eV": -3.4, "upper_mark_eV": -0.9}, "Zn 3d": {"electrons_per_atom": 9.9, "centre_eV": -7.48, "lower_mark_eV": -8.1, "upper_mark_eV": -6.9}}, "states_at_the_fermi_level_per_eV_per_atom": 0.62, "mean_states_per_eV_per_atom_in_ranges_from_the_fermi_level": {"−1.5 to 0 eV": 0.86, "−0.3 to 0 eV": 0.56, "0 to 0.3 eV": 0.73, "0 to 1.5 eV": 0.42}, "shares_at_the_fermi_level_percent": {"Ta 5d": 62, "Ni 3d": 21, "Zn 3d": 2, "the rest": 15}, "states_at_the_fermi_level_per_eV_per_atom_of_its_element": {"Ta 5d": 1.16, "Ni 3d": 0.77, "Zn 3d": 0.023}}, "ground_state": {"method": "r²SCAN", "program": "our DFT code", "energy_above_hull_meV_per_atom": 40, "magnetic_order": "ferromagnetic"}, "notes_on_the_results": {"notes": ["Within 1.5 eV of the Fermi level the density of states, per eV and atom and averaged over about 0.1 eV, is highest (1.16) at −0.95 eV. Within 1.5 eV of the Fermi level it is lowest (0.22) at +0.75 eV.", "The remaining notes are on the crystal's structure and ground state.", "DFT often gives a metal weak moments that the real one lacks, so this one's may not be real."]}, "run_times": {"this_property": ["Our DFT code, r²SCAN single point with density of states (12 atoms, 320 k-points, 2,025-point k-mesh for the density of states, spin-polarised): 24 s on 16 vCPUs (AMD EPYC)."]}}